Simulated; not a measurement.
{"series": "Adatoms on one layer of pseudomorphic Cu on Rh(111)", "what_changes": "the adatom", "about": "These values are gathered from the members' own records, and the series may have further members that aren't given here. A pair of members is compared in the methods that have both. The methods disagree on it if two put it in opposite orders, each by more than any stated margin, and it's otherwise too close to tell if one is within that margin. Signs are counted likewise. A percentage is null where the mean size is within the margin. Agreement between methods doesn't show that they're right.", "quantities": [{"quantity": "barrier for hopping, in the easiest direction, in eV", "methods_and_checks": ["Plane-wave PAW in the DFT code. Sites and paths were searched on a learned potential that was corrected to each member's first method, and were converged in every semilocal one, while any hybrid's values are single points. A barrier for hopping is the highest saddle on the lowest route that was found from the adatom's lowest site to a copy of it, less that site's energy. On flat faces, mostly of metals, r²SCAN+rVV10's barriers have a median error of 26% against 87 measurements, which misses our mark of 20%. No strained, capped, alloyed or partly covered metal was among them."], "members": [{"member": "Co", "note": "Its own record lists a doubt.", "PBEsol": 0.077, "r²SCAN+rVV10": 0.053, "RPBE": 0.07}, {"member": "Cu", "note": "Its own record lists a doubt.", "PBEsol": 0.086, "r²SCAN+rVV10": 0.08, "RPBE": 0.076}, {"member": "Rh", "note": "Its own record lists a doubt.", "PBEsol": 0.107, "r²SCAN+rVV10": 0.064, "RPBE": 0.091}], "agreement": {"margin": 0.02, "all methods": {"on_each_member's_sign": {"agree": 3, "disagree": 0}, "on_each_pair's_order": {"agree": 0, "disagree": 0, "too_close_to_tell": 3}}, "r²SCAN+rVV10 against PBEsol": {"on_each_member's_sign": {"agree": 3, "disagree": 0}, "on_each_pair's_order": {"agree": 0, "disagree": 0, "too_close_to_tell": 3}, "mean_difference": -0.0243, "mean_absolute_difference_as_percent_of_the_mean_size": 27.0, "mean_absolute_difference_in_changes_between_members_as_percent_of_their_mean_size": null}, "RPBE against PBEsol": {"on_each_member's_sign": {"agree": 3, "disagree": 0}, "on_each_pair's_order": {"agree": 1, "disagree": 0, "too_close_to_tell": 2}, "mean_difference": -0.011, "mean_absolute_difference_as_percent_of_the_mean_size": 12.2, "mean_absolute_difference_in_changes_between_members_as_percent_of_their_mean_size": null}}}, {"quantity": "barrier for exchange with a surface atom, in eV", "methods_and_checks": ["Plane-wave PAW in the DFT code. Sites and paths were searched on a learned potential that was corrected to each member's first method, and were converged in every semilocal one, while any hybrid's values are single points. In an exchange the adatom takes a surface atom's place, and that atom becomes the adatom. On flat faces, mostly of metals, r²SCAN+rVV10's barriers have a median error of 26% against 87 measurements, which misses our mark of 20%. No strained, capped, alloyed or partly covered metal was among them."], "members": [{"member": "Co", "note": "Its own record lists a doubt.", "PBEsol": 0.195, "r²SCAN+rVV10": 0.515, "RPBE": 0.558}, {"member": "Rh", "note": "Its own record lists a doubt.", "PBEsol": 0.12, "r²SCAN+rVV10": 0.177, "RPBE": 0.383}], "agreement": {"margin": 0.02, "all methods": {"on_each_member's_sign": {"agree": 2, "disagree": 0}, "on_each_pair's_order": {"agree": 1, "disagree": 0}}, "r²SCAN+rVV10 against PBEsol": {"on_each_member's_sign": {"agree": 2, "disagree": 0}, "on_each_pair's_order": {"agree": 1, "disagree": 0}, "mean_difference": 0.189, "mean_absolute_difference_as_percent_of_the_mean_size": 119.7, "mean_absolute_difference_in_changes_between_members_as_percent_of_their_mean_size": 350.7}, "RPBE against PBEsol": {"on_each_member's_sign": {"agree": 2, "disagree": 0}, "on_each_pair's_order": {"agree": 1, "disagree": 0}, "mean_difference": 0.313, "mean_absolute_difference_as_percent_of_the_mean_size": 198.7, "mean_absolute_difference_in_changes_between_members_as_percent_of_their_mean_size": 133.3}}}, {"quantity": "adsorption energy, in eV", "methods_and_checks": ["Plane-wave PAW in the DFT code. Sites and paths were searched on a learned potential that was corrected to each member's first method, and were converged in every semilocal one, while any hybrid's values are single points. An adsorption energy is from the clean slab and the free atom, and is negative where the atom binds. Against 26 measured adsorption energies of metal atoms, nearly all on metals, r²SCAN+rVV10's median error is 26% (0.53 eV; always guessing the measured median gives 15%), and it binds too strongly in 21. That misses our mark of 10%."], "members": [{"member": "Co", "note": "Its own record lists a doubt.", "PBEsol": -3.627, "r²SCAN+rVV10": -3.369, "RPBE": -2.594}, {"member": "Cu", "note": "Its own record lists a doubt.", "PBEsol": -3.293, "r²SCAN+rVV10": -3.357, "RPBE": -2.471}, {"member": "Mo", "note": "Its own record lists a doubt, and the adatom is only metastable on the surface. A rearranged structure has an adsorption energy of -5.80 eV in PBEsol.", "PBEsol": -4.322, "r²SCAN+rVV10": -3.295, "RPBE": -2.754}, {"member": "Ru", "note": "Its own record lists a doubt, and the adatom is only metastable on the surface. A rearranged structure has an adsorption energy of -6.03 eV in PBEsol.", "PBEsol": -4.855, "r²SCAN+rVV10": -3.961, "RPBE": -3.116}, {"member": "Rh", "note": "Its own record lists a doubt.", "PBEsol": -4.47, "r²SCAN+rVV10": -3.822, "RPBE": -3.197}, {"member": "W", "note": "Its own record lists a doubt, and the adatom is only metastable on the surface. A rearranged structure has an adsorption energy of -7.73 eV in PBEsol.", "PBEsol": -5.955, "r²SCAN+rVV10": -5.182, "RPBE": -4.347}], "agreement": {"margin": 0.02, "all methods": {"on_each_member's_sign": {"agree": 6, "disagree": 0}, "on_each_pair's_order": {"agree": 11, "disagree": 3, "too_close_to_tell": 1}}, "r²SCAN+rVV10 against PBEsol": {"on_each_member's_sign": {"agree": 6, "disagree": 0}, "on_each_pair's_order": {"agree": 12, "disagree": 2, "too_close_to_tell": 1}, "mean_difference": 0.589, "mean_absolute_difference_as_percent_of_the_mean_size": 13.8, "mean_absolute_difference_in_changes_between_members_as_percent_of_their_mean_size": 43.7}, "RPBE against PBEsol": {"on_each_member's_sign": {"agree": 6, "disagree": 0}, "on_each_pair's_order": {"agree": 14, "disagree": 1}, "mean_difference": 1.34, "mean_absolute_difference_as_percent_of_the_mean_size": 30.3, "mean_absolute_difference_in_changes_between_members_as_percent_of_their_mean_size": 38.5}}}]}